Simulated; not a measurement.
{"subject": "Diffusion of one Co adatom on two layers of pseudomorphic Pd on Ru(0001)", "series": ["Adatoms on two layers of pseudomorphic Pd on Ru(0001), in which the adatom changes", "Co adatoms on Ru(0001), with a pseudomorphic cap beneath them, in which the cap changes"], "substrate": "The cell has Pd₃₂Ru₄₈ and one adatom, in 10.79 × 10.79 Å at 60°, and is 24.0 Å high. It was cut from the hcp crystal (a = 2.697 Å in r²SCAN+rVV10, and r²SCAN+rVV10's c/a of 1.577), with close-packed rows along x, and its lowest 32 atoms are held. The added element's arrangement is a chosen model, begun on the sites that continue the metal's own stacking, and wasn't compared with others, such as mixed, clustered or misfitted ones. The clean slab was relaxed in each semilocal method, also from one random shake, which found nothing lower by over 0.02 eV. No other reconstruction was tried, whatever the real face does.", "method": {"r²SCAN+rVV10": "Plane-wave PAW in the DFT code, with a cutoff of 510 eV (the middle of a smooth one), 3 × 3 k-points centred on Γ, Gaussian smearing of 0.15 eV extrapolated to zero, and a dipole correction. Spin is collinear, with a free moment. Each site and saddle is converged to 0.03 eV/Å on DFT's own forces, and each saddle's DFT curvature along its path is negative or nearly zero, unless a doubt says otherwise. Forces had an SCF tolerance of 1e-6 eV an atom, which is looser than the default. Each energy had the default, and the program's search for lower electronic states.", "PBEsol": "Converged in the same way at its own lattice constant (-0.2%), with a cutoff of 420 eV. Its points began at r²SCAN+rVV10's, and it had no search of its own for other sites or paths.", "RPBE": "Converged in the same way at its own lattice constant (+1.4%), with a cutoff of 420 eV. Its points began at r²SCAN+rVV10's, and it had no search of its own for other sites or paths.", "search": "The learned potential PET-OMat-S v1.0.0, corrected to this case's 15 r²SCAN+rVV10 points, proposed the structures. From 6 unlike places it found 2 sites and traced 1 path between sites, and 4 exchanges with one surface atom, of which DFT followed the lowest if it came within about 0.6 eV of the hops. Every energy here is DFT's, but which sites a saddle joins, and the stability of each point in other directions, rest on that corrected potential. An exchange that DFT didn't follow can still end far below the adatom's lowest site.", "left_out": "The energies have no zero-point or thermal part, and no spin–orbit coupling. The cell is neutral, and the surface has no defects but those named."}, "known_errors": ["No measurement on a strained, capped, alloyed or partly covered metal was compared. Against 87 measured barriers on flat faces, mostly of metals, r²SCAN+rVV10's median error is 26% (0.08 eV), more often too high than too low, which misses our mark of 20%. Between cases that share an adatom or a substrate and differ by over 0.1 eV, it has the right order in 169 of 186 pairs, with a mean error of 47% of the mean difference. The measurements have errors too, and those of different laboratories sometimes differ severalfold. On the 67 that all three have, the median errors are 25% in r²SCAN+rVV10, 26% in PBEsol and 19% in RPBE.", "Against 26 measured adsorption energies of metal atoms, nearly all on metals, r²SCAN+rVV10's median error is 26% (0.53 eV; always guessing the measured median gives 15%), and it binds too strongly in 21. That misses our mark of 10%.", "A harder search from other starts, begun on another potential, was made for 24 random cases of this sort. It changed none of 31 barriers by over 0.03 eV, and 2 more had a value in only one of the searches. Rearranged structures are only met by chance, and it met one over 0.1 eV below the usual search's lowest in 1 of those cases. In one its lowest site was 1.6 eV (20%) higher.", "In 15 random cases on flat metals, two more layers with a finer k-mesh and more vacuum changed barriers by a mean of 0.01 eV (2% of their mean size) and at most 0.03 eV, and adsorption energies by a mean of 0.04 eV (1% or less of their mean size) and at most 0.14 eV. In 1 case the larger cell gave no barrier. In one more the two cells' lowest sites were unlike structures, 2.8 eV apart.", "In 11 random cases on flat metals, a wider cell changed barriers by a mean of 0.01 eV (3% of their mean size) and at most 0.07 eV, and adsorption energies by a mean of 0.04 eV (1% of their mean size) and at most 0.11 eV. In one more the two cells' lowest sites were unlike structures, 1.1 eV apart."], "meanings": "An adsorption energy is from the clean slab and the free atom, and is negative where the atom binds. A barrier for hopping is the highest saddle on the lowest route that was found from the adatom's lowest site to a copy of it, less that site's energy. A structure counts as rearranged, and not as a site, if an atom of the slab has left its place, or if the adatom lies over 2 Å below where it would touch the slab from above (by covalent radii).", "energies_eV": {"barrier for hopping, in the easiest direction": {"r²SCAN+rVV10": 0.118, "PBEsol": 0.122, "RPBE": 0.104}, "adsorption energy": {"r²SCAN+rVV10": -3.64, "PBEsol": -3.883, "RPBE": -2.848}}, "agreement_between_methods": ["The barrier for hopping spans 0.018 eV among these 3 methods, or 16% of their mean size.", "The adsorption energy spans 1.035 eV among these 3 methods, or 30% of their mean size.", "They agree on the sign of each energy that more than one of them gives."], "rates_per_second": {"about": "At 25, 100, 250 and 400 °C, for crossing one copy of that saddle from the site that its barrier counts from, by transition-state theory with no tunnelling or recrossing. Every method takes r²SCAN+rVV10's prefactors, which treat the adatom alone, on a held slab, as a quantum harmonic oscillator. The prefactors haven't been checked against measurements, and an error of 0.1 eV in a barrier changes a rate 49-fold at 25 °C and 5.6-fold at 400 °C.", "hopping, in the easiest direction": {"prefactor": "1.4e12, 1.4e12, 1.4e12, 1.4e12 (from vibrations of 2.2, 2.8 and 6.6 THz at the site, and 4.3 and 6.6 THz across the saddle)", "note": "The barrier is under 3 kT from 250 °C in r²SCAN+rVV10, PBEsol and RPBE. The motion is then no longer by separate hops, and the rate is only a scale.", "r²SCAN+rVV10": "1.4e10, 3.6e10, 1.0e11, 1.9e11", "PBEsol": "1.2e10, 3.2e10, 9.5e10, 1.7e11", "RPBE": "2.5e10, 5.6e10, 1.4e11, 2.4e11", "fastest_over_slowest": "2, 1.8, 1.5, 1.4"}}, "routes_in_r²SCAN+rVV10": {"barrier for hopping, in the easiest direction": "Routes of this height span the whole plane. On the corrected potential one of them has 2 moves, of 1.5 and 1.5 Å, and advances by (2.7, 0.0) Å."}, "sites_and_saddles_in_r²SCAN+rVV10": {"lowest site": {"place": "an hcp hollow (above an atom of the second layer)", "nearest_neighbours_A": "2 Pd at 2.40, 1 Pd at 2.42", "height_over_the_clean_slab's_outermost_atom_A": 1.82, "most_displaced_atom_of_the_slab": "Pd, by 0.05 Å", "adatom's_Bader_charge_e": 0.53, "adatom's_Hirshfeld_moment_muB": 2.56, "cell's_moment_muB": 3.62, "change_in_the_work_function_eV": -0.6, "atoms_around_the_adatom_A": "Co 0.00 0.00 0.00; Pd -0.01 -1.59 -1.81; Pd 1.37 0.80 -1.81; Pd -1.40 0.81 -1.81; Pd 2.69 -1.55 -1.80; Pd -2.72 -1.55 -1.80; Pd -0.01 3.13 -1.80; Pd -0.02 0.01 -4.13"}, "saddle of the hop": {"energy_over_the_lowest_site_eV": 0.118, "place": "a bridge", "nearest_neighbours_A": "2 Pd at 2.35", "height_over_the_clean_slab's_outermost_atom_A": 1.81, "most_displaced_atom_of_the_slab": "Pd, by 0.12 Å", "adatom's_Bader_charge_e": 0.53, "adatom's_Hirshfeld_moment_muB": 2.55, "cell's_moment_muB": 3.55, "change_in_the_work_function_eV": -0.6, "adatom's_rough_share_of_the_motion_along_the_path": 0.94, "atoms_around_the_adatom_A": "Co 0.00 0.00 0.00; Pd 0.70 1.25 -1.86; Pd -0.73 -1.23 -1.86; Pd 1.97 -1.14 -1.71; Pd -2.00 1.16 -1.70; Pd 3.37 1.18 -1.80; Pd 0.66 -3.51 -1.80; Pd -0.69 3.53 -1.80; Pd -3.40 -1.17 -1.80"}, "other site 1": {"energy_over_the_lowest_site_eV": 0.022, "place": "an fcc hollow (above no atom of the second layer)", "nearest_neighbours_A": "2 Pd at 2.41, 1 Pd at 2.43", "height_over_the_clean_slab's_outermost_atom_A": 1.83, "most_displaced_atom_of_the_slab": "Pd, by 0.05 Å", "adatom's_Bader_charge_e": 0.53, "adatom's_Hirshfeld_moment_muB": 2.55, "cell's_moment_muB": 3.5, "change_in_the_work_function_eV": -0.61, "atoms_around_the_adatom_A": "Co 0.00 0.00 0.00; Pd -1.36 -0.80 -1.81; Pd 0.01 1.59 -1.81; Pd 1.40 -0.81 -1.81; Pd -2.68 1.55 -1.81; Pd 0.02 -3.12 -1.81; Pd 2.72 1.55 -1.81"}}, "clean_surface": {"work_function_eV": {"r²SCAN+rVV10": 5.35, "PBEsol": 5.39, "RPBE": 5.09}, "top_layer's_d_band_centre_from_the_Fermi_level_eV": {"r²SCAN+rVV10": {"Pd": -1.93}}}, "free_atom": {"moment_muB": {"r²SCAN+rVV10": 3.0, "PBEsol": 3.0, "RPBE": 3.0}}, "run_times": ["r²SCAN+rVV10 relaxation of a bulk metal in the DFT code (2 atoms): 12 s on 8 vCPUs (AMD EPYC).", "r²SCAN+rVV10 relaxation of a clean slab (80 atoms): 532 s on 16 vCPUs (AMD EPYC).", "search for sites and paths on the learned potential PET-OMat-S v1.0.0 (81 atoms): 109 s on 8 vCPUs (AMD EPYC).", "r²SCAN+rVV10 single points that steer the search in the DFT code, 3 runs (81 atoms): 889 to 1,370 s each on 16 vCPUs (AMD EPYC 9755, Intel Xeon, Intel Xeon 6975P-C).", "search for sites and paths on the learned potential PET-OMat-S v1.0.0, corrected to the DFT points so far, 2 runs (81 atoms): 152 to 233 s each on 8 vCPUs (AMD EPYC).", "r²SCAN+rVV10 points that settle a minimum, and its search for lower states, in the DFT code, 2 runs (81 atoms): 3,850 to 4,785 s each on 16 vCPUs (AMD EPYC, Intel Xeon).", "r²SCAN+rVV10 points that settle a saddle, and its search for lower states, in the DFT code (81 atoms): 1,688 s on 16 vCPUs (AMD EPYC).", "r²SCAN+rVV10 single point of a clean slab, with the search for lower states, in the DFT code (80 atoms): 1,396 s on 16 vCPUs (Intel Xeon).", "r²SCAN+rVV10 states of a free atom in the DFT code (1 atoms): 152 s on 8 vCPUs (AMD EPYC).", "r²SCAN+rVV10 single points for the adatom's vibrations in the DFT code, 2 runs (81 atoms): 2,082 to 5,762 s each on 16 vCPUs (AMD EPYC 9755, Intel Xeon).", "PBEsol relaxation of a bulk metal in the DFT code (2 atoms): 8 s on 8 vCPUs (AMD EPYC).", "PBEsol relaxation of a clean slab, 2 runs (80 atoms): 20 to 292 s each on 16 vCPUs (AMD EPYC).", "PBEsol single point of a clean slab, with the search for lower states, in the DFT code (80 atoms): 504 s on 16 vCPUs (AMD EPYC).", "PBEsol states of a free atom in the DFT code (1 atoms): 26 s on 8 vCPUs (AMD EPYC).", "PBEsol points that settle a minimum, and its search for lower states, in the DFT code, 2 runs (81 atoms): 586 to 1,043 s each on 16 vCPUs (AMD EPYC, Intel Xeon).", "PBEsol points that settle a saddle, and its search for lower states, in the DFT code (81 atoms): 1,080 s on 16 vCPUs (Intel Xeon).", "RPBE relaxation of a bulk metal in the DFT code (2 atoms): 8 s on 8 vCPUs (AMD EPYC).", "RPBE relaxation of a clean slab, 2 runs (80 atoms): 31 to 265 s each on 16 vCPUs (AMD EPYC).", "RPBE single point of a clean slab, with the search for lower states, in the DFT code (80 atoms): 757 s on 16 vCPUs (Intel Xeon).", "RPBE states of a free atom in the DFT code (1 atoms): 30 s on 8 vCPUs (AMD EPYC).", "RPBE points that settle a minimum, and its search for lower states, in the DFT code, 2 runs (81 atoms): 1,107 to 1,315 s each on 16 vCPUs (AMD EPYC).", "RPBE points that settle a saddle, and its search for lower states, in the DFT code (81 atoms): 422 s on 16 vCPUs (AMD EPYC)."]}